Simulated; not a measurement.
{"formula": "Cs6Br5", "space_group": "C2/m", "property": "Bader charges", "method": {"name": "r²SCAN+rVV10, with Bader's analysis of the density", "program": "our DFT code", "known_error": "In our tests on over 100 crystals, our DFT code's and VASP's mean charges of an element differed by 0.01 e in the median, and by about 0.3 e at most, in perchlorates, where our DFT code's match a calculation with all the electrons."}, "notes": ["A Bader charge is not an oxidation state: in a salt it's usually smaller, and in an alloy it also counts how the atoms share the space.", "Our own script averages the atoms' charges, and gives any maximum of the density on a bond between two like atoms of a non-metal or metalloid to those atoms.", "The remaining notes are on the crystal's structure and ground state.", "r²SCAN+rVV10 can choose the wrong magnetic order, or give one to a crystal that really has none."], "caution": "The crystal's structure or ground state is in some doubt; see the notes after the results.", "values": {"mean_charges_e": {"Cs": 0.77, "Br": -0.85}, "mean_basin_volumes_Å3": {"Cs": 46.0, "Br": 49.6}, "electrons_outside_the_atoms_per_formula_unit": 0.4}, "structure": {"cell": {"a": 8.867, "b": 15.355, "c": 8.867, "beta": 109.5}, "sites": [["Cs", "4i", 0.25, 0, 0.7508], ["Cs", "8j", 0.2502, 0.1666, 0.2503], ["Br", "2a", 0, 0, 0], ["Br", "4g", 0, 0.3325, 0], ["Br", "4h", 0, 0.1665, 0.5]], "relaxed_in": "r²SCAN+rVV10", "starting_structure": "a calculated one from the Alexandria database"}, "ground_state": {"method": "r²SCAN+rVV10", "program": "our DFT code", "energy_above_hull_meV_per_atom": 55, "magnetic_order": "ferromagnetic", "kind_of_order_is_decided_in_this_method": false}, "notes_on_the_results": {"notes": ["The density has maxima away from the nuclei, whose 0.40 electrons per formula unit belong to no atom.", "The basins leave out 8% of the cell, where the density is under 0.001 electrons per bohr³ or belongs to no atom.", "The remaining notes are on the crystal's structure and ground state.", "The magnetic order is undecided, since a rougher run with opposed spins, which are slight within the atomic spheres, ended near or below parallel spins and wasn't followed up.", "In r²SCAN+rVV10, a gap as narrow as this crystal's is often half the real one, or less."]}, "run_times": {"this_property": ["Our DFT code, r²SCAN+rVV10 single point with Bader charges (11 atoms, 84 k-points, spin-polarised): 31 s on 16 vCPUs (AMD EPYC)."]}}